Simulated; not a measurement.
{"formula": "Mn5Si3O12", "space_group": "I4_1/a", "property": "relaxed structure and ground state", "method": {"name": "r²SCAN+U (U = 1.7 eV on Mn)", "program": "dft", "in_general": "The crystal is relaxed with density functional theory in a plane-wave PAW code, using r²SCAN+U, with spin. That is r²SCAN, a meta-GGA functional, with Dudarev's U of 1.4 eV on Ti, 1 eV on V, 1 eV on Cr, 1.7 eV on Mn, 2.5 eV on Fe, 2.3 eV on Co, 2.4 eV on Ni, 2.7 eV on Mo and 3 eV on W. DFT starts from a learned potential's guess (PET-MAD or PET-OMat) where that lies near the starting structure, and from the starting structure too where the guess goes far. A few collinear magnetic orders are tried wherever a moment survives, and the relaxation keeps the starting symmetry unless such an order, or an order of the orbitals, lowers it. All this is at 0 K, for perfectly ordered crystals, without zero-point energy, spin–orbit coupling or long-range dispersion forces. Each U acts on the metal's d orbitals, made orthogonal to its neighbours' orbitals. Shinagawa et al. fitted the values to oxides' enthalpies and cathodes' voltages (2026, arXiv:2611.35542), and we refitted V's and Fe's to measured enthalpies, since theirs act on other orbitals and are too strong on these. With a U the d electrons can settle in several states. So where a magnetic ion's electrons have a choice of orbitals, or a magnet has little or no gap, the DFT code searches for the lowest state within the cell. Where its orbitals have less symmetry than the crystal, the atoms are free to follow. Bonding puts some charge into orbitals that are formally empty, most often under 0.4 of an electron for each orbital and spin, but up to about 0.75 in those that point at the anions around trivalent or tetravalent Mn or Ni. So a d shell's printed occupations add up to more than its ion's count, by about 0.3 for a divalent ion in an oxide, 1 for a trivalent one, 2 for a tetravalent one, and 2 to 4.5 where it is formally empty.", "caveats": ["The reference energies of O₂, F₂, Cl₂ and each metal with a U, and most values of U, were fitted to measured formation enthalpies, which may have included this crystal's."]}, "caution": "Some of these results are doubtful; see the notes after them.", "values": {"volume_Å3_per_atom": 10.37, "density_g_per_cm3": 4.41, "formation_energy_eV_per_atom": -2.509, "band_gap_eV": 1.29, "least_direct_gap_eV": 1.29, "magnetic_order": "ferromagnetic", "net_spin_moment_μB_per_formula_unit": 23.0, "largest_atomic_spin_moment_μB": 4.4}, "structure": {"origin_choice": 2, "cell": {"a": 11.811, "c": 11.895}, "sites": [["Mn", "8c", 0, 0, 0], ["Mn", "8d", 0, 0, 0.5], ["Mn", "8e", 0, 0.25, 0.3722], ["Mn", "16f", 0.126, 0.0019, 0.7512], ["Si", "4a", 0, 0.25, 0.125], ["Si", "4b", 0, 0.25, 0.625], ["Si", "16f", 0.1244, 0.4956, 0.7598], ["O", "16f", 0.035, 0.0495, 0.33], ["O", "16f", 0.0362, 0.4421, 0.8535], ["O", "16f", 0.0466, 0.153, 0.0385], ["O", "16f", 0.0532, 0.3426, 0.5354], ["O", "16f", 0.1485, 0.0409, 0.5444], ["O", "16f", 0.1677, 0.4676, 0.0624]], "relaxed_in": "r²SCAN+U (U = 1.7 eV on Mn)", "starting_structure": "a measured one from the Crystallography Open Database", "before_relaxation": {"space_group": "Ia-3d", "cell": {"a": 11.801}, "sites": [["Mn", "16a", 0, 0, 0], ["Mn", "24c", 0.125, 0, 0.25], ["Si", "24d", 0.375, 0, 0.25], ["O", "96h", 0.0362, 0.0516, 0.6569]]}}, "measured": ["Measured at 298 K, in space group Ia-3d: a = 11.801 Å (Arlt et al., Physics and Chemistry of Minerals, 1998; COD 9006585). That crystal was made under high pressure. The relaxed volume is 1.0% larger. The relaxed crystal is less symmetric than the measured one: its cell's shape differs by strains of up to 0.5%, and its atoms are displaced by up to 0.19 Å."], "notes_on_the_results": {"notes": ["Relaxed Mn₅Si₃O₁₂: space group I4_1/a, 80 atoms in the primitive cell, 10.37 Å³ per atom, 4.41 g/cm³", "The crystal began in space group Ia-3d with 80 atoms in the primitive cell, and lost some of that symmetry.", "Neighbours: Mn1 and Mn2 have 6 O at 1.89 to 2.15 Å [MnO₆ octahedron, uneven bonds, angles 87 to 93°]. Mn3 and Mn4 have 8 O at 2.22 to 2.52 Å. Si1, Si2 and Si3 have 4 O at 1.63 to 1.65 Å [SiO₄ tetrahedron, angles 100 to 116°]. O1 and O6 have 1 Si at 1.63 Å and 3 Mn at 2.15 to 2.46 Å. O2, O3, O4 and O5 have 1 Si at 1.64 to 1.65 Å and 3 Mn (1 at 1.89 to 2.01 and 2 at 2.30 to 2.52 Å). The shortest Mn–Si distance is 2.94 Å, Mn–Mn 3.28 Å and Si–Si 3.61 Å.", "Formation energy: −2.509 eV per atom, from Mn's fitted energy, Si (space group Fd-3m) and O₂'s fitted energy.", "Magnetism: undecided, since the lowest states are too close to rank with confidence. One has opposed spins and no net moment, and the results here are for another, which is ferromagnetic, with a net moment of 23.00 μB per formula unit (μ₀M = 1.292 T). The moments within atomic spheres, whose radii are about 0.4 of each atom's shortest bond and so grow with it, are Mn1 3.37, Mn2 3.35, Mn3 4.40, Mn4 4.33, O6 0.09, O4 0.04, O1 0.07 μB.", "This is the lowest state found from 85 collinear starts. On the structure relaxed from parallel spins, rougher runs with fewer k-points give the states these energies in meV per Mn, by the share of pairs that are opposed: parallel, 0; none of Mn2–Mn4 at 3.28 Å, none of Mn1–Mn3 at 3.29 Å, half of Mn1–Mn4 at 3.31 Å and none of Mn2–Mn3 at 3.32 Å, +0.4; none of Mn2–Mn4 at 3.28 Å, half of Mn1–Mn3 at 3.29 Å, none of Mn1–Mn4 at 3.31 Å and half of Mn2–Mn3 at 3.32 Å, +1.1; all of Mn2–Mn4 at 3.28 Å, none of Mn1–Mn3 at 3.29 Å, half of Mn1–Mn4 at 3.31 Å and none of Mn2–Mn3 at 3.32 Å, +2.1. With the full k-points, and relaxed only where that promised a gain, the best other state lies 0.4 meV per Mn higher. The gap depends on the order: in r²SCAN+U and on the same k-points, the other state, with opposed spins and no net moment, has a gap that is 0.17 eV wider. The list leaves out further states, from +1.2 up.", "Occupations of the d shells' natural orbitals, out of 1 for each spin, with U = 1.7 eV on Mn: Mn1, majority 1.00 × 3, 0.99, 0.43 and minority 0.23, 0.15, 0.07, 0.06, 0.05; Mn2, majority 1.00 × 3, 0.99, 0.43 and minority 0.23, 0.15, 0.08, 0.06, 0.05; Mn3, majority 1.00 × 4, 0.99 and minority 0.07, 0.06, 0.05, 0.03, 0.01; Mn4, majority 1.00 × 4, 0.99 and minority 0.07, 0.06, 0.05, 0.03, 0.01.", "These electrons may settle in several states, and this is the lowest that a search found in this cell. Their orbitals have less symmetry than the starting structure, and the atoms were free to follow. A run that starts from free atoms' orbitals, with high parallel spins, ends instead in a metal. That lies 8 meV per atom above the lowest state that a search of the orbitals finds, with both on a starting guess that a learned potential had relaxed and DFT hadn't.", "Band gap (r²SCAN+U): 1.29 eV, direct, at Γ. Both edges belong to the majority spin."]}, "run_times": {"this_calculation": ["The learned potential PET-OMat, first guess at the structure, which DFT may not use (80 atoms): 8 s on 4 vCPUs (Intel Xeon).", "r²SCAN+U single point (80 atoms, 3×3×3 k-mesh, spin-polarised): 36 s on 16 vCPUs (AMD EPYC).", "r²SCAN+U search for the lowest filling of the orbitals (80 atoms, 2×2×2 k-mesh, spin-polarised, light settings): 19 min on 32 vCPUs (Intel Xeon).", "r²SCAN+U search for the lowest filling of the orbitals, 2 runs (80 atoms, 4 k-points, spin-polarised, light settings): 2.6 to 3.2 min each on 4 vCPUs.", "r²SCAN+U single point, 96 runs (spin-polarised): from 13 s (80 atoms, 2×2×2 k-mesh, light settings) to 97 s (80 atoms, 4×4×4 k-mesh) on 16 vCPUs, summing to 51 min.", "r²SCAN+U relaxation, 2 runs (80 atoms, spin-polarised, 9 steps): 60 s (16 k-points) and 64 s (3×3×3 k-mesh) on 16 vCPUs (AMD EPYC).", "r²SCAN+U single point with band energies, 2 runs (80 atoms, 4×4×4 k-mesh, spin-polarised): 49 s (bands at 3 k-points) and 82 s (bands at 14 k-points) on 16 vCPUs (AMD EPYC).", "Together these used 26 vCPU-hours."]}}